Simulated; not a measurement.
{"material": "amorphous SiO₂/largely crystalline HfO₂ with an oxide layer of 50% Na and 50% Tc, at 10.9×10¹⁴ cations/cm²", "family": "thinner and thicker dipole layers between amorphous silica and largely crystalline hafnia", "design": {"dopant": "Na", "codopant": "Tc", "share": 50, "cations": 12}, "added_cations_1e14_per_cm2": {"Na": 5.44, "Tc": 5.44}, "method": "Learned potentials made this structure. NEP89 quenched the two films, and PET-MAD relaxed them, and then, with every mass set to 25 u, melted the middle of the stack at 5000 K, held it at 3200 K for 4.5 ps, cooled it to 1400 K in 9 ps and then to 100 K, and relaxed it. r²SCAN at 500 eV (PAW, Γ point, dipole correction) then relaxed it for up to 12 steps, towards 0.12 eV/Å. Atoms tagged 0 stayed where the potentials put them, and those tagged 2 moved as one body. The undoped stacks' and crystalline oxides' values were calculated beforehand in the DFT code, with the same PAW files. A threshold shift is the vacuum step of a blank, which is the same stack with a layer of HfO₂, less this stack's. In trials with Tc alone, at eight cations a cell, no chain of bonds joined the silica to the hafnia in 8 of 11 cells. The shift of such a cell is that of two separate faces with the oxide between them, and not of a bonded gate stack. The blank's layer has as many cations as this one. What HSE06 adds to the blank is taken from a blank with eight. No cell was tested for whether bonds still join the silica to the hafnia.", "check_against_measurements": "At this dose the method failed its check. With La, Al and Y, mean shifts from the blank were 0.37 V off, where predicting no shift gives 0.29, though the three came out in the measured order. From the stack with no layer, which wasn't the check's zero, they were 0.20 V off. The measured values were interpolated or scaled from other doses, and the other elements and quantities are unchecked at this one. No measured shift was compared for Na. No measured shift was compared for Tc.", "limits": "There is no silicon channel, gate metal or fixed charge, and the layer was put at the interface by hand. The potentials have no explicit long-range electrostatics. PET-MAD's energies favour large dipoles more than r²SCAN's do, so it probably exaggerates differences between layers. The slab's free faces can set its gap. The melt's height is fixed by an assumed volume for each oxide, which the added thickness mostly repeats.", "note": "This is one small glass. Its step scatters from glass to glass by 0.6 to 1.2 V, depending on the layer, so only the mean of many is a prediction. A state's shares are as the DFT code divides it among the atoms, and another division would give other shares.", "zero_of_the_shifts": "The blank only adds HfO₂ to HfO₂, which should shift nothing, yet its vacuum step lies 0.41 ± 0.05 V from that of the stack with no layer, for an unknown cause. So the zero of these shifts is unsure by about that much, and those from the blank were mostly more negative than the measured ones.", "r2SCAN": {"vacuum_step_hafnia_less_silica_eV": 0.79, "slab_gap_eV": 0.598, "highest_filled_state_shares": {"O": 0.95, "Si": 0.0, "Hf": 0.05, "Na": 0.0, "Tc": 0.0}, "lowest_empty_state_shares": {"O": 0.49, "Si": 0.01, "Hf": 0.0, "Na": 0.01, "Tc": 0.5}, "threshold_shift_V": -2.398, "largest_force_left_eV_per_angstrom": 1.067, "dopants": {"Na": {"effective_coordination_number": 3.83, "oxygen_bond_angstrom": 2.36, "share_of_its_oxygens_on_Si": 0.38, "share_of_its_oxygens_on_Hf": 0.25}, "Tc": {"effective_coordination_number": 3.86, "oxygen_bond_angstrom": 1.711, "share_of_its_oxygens_on_Si": 0.12, "share_of_its_oxygens_on_Hf": 0.21}}, "Si_O_Si_bridges": 46, "oxygens_on_one_Si": 5, "O_O_bonds": 0}, "structure_from_the_learned_potentials": {"cell_angstrom": [10.5, 10.5, 33.0], "elements": "O Si O O O O Si O O O Si O O O Si O O Si O Si O Si O O O Si O Si Si O Si Si O O O O Si O O O O O Si O O O O O Si Si Si Si O O O O O O O O Si O O Si Si Si O O Si O Si O Hf O O O Hf Hf Hf O O O Hf Hf O O O Hf Hf O O Hf O O O O Hf O O Hf Hf Hf O O O O O O Hf O Hf O O O O O Hf O Hf Hf O Hf O Hf O O O O O O Hf O Hf O O O O O Hf Hf O O O O O O O O O O Na Na O O O O O O Tc Tc O O Tc Tc O O O O O Na Na O O O Tc Tc O O Na Na", "tags": "101011110110010110111010100010111101110000100001001010100100000101101100222222211122122112121111122112221122211121212121212121212211221212111211111111111111111111111111111111111111", "positions_angstrom": [[6.639, 3.93, 13.783], [9.276, 6.598, 9.216], [1.499, 10.47, 10.971], [2.996, 5.014, 5.499], [5.816, 6.366, 14.242], [7.965, 10.153, 13.824], [7.938, 6.752, 11.919], [10.401, 0.609, 13.006], [1.563, 6.036, 7.23], [8.38, 8.287, 12.147], [0.365, 1.034, 11.49], [9.256, 2.443, 7.784], [2.486, 1.594, 9.223], [8.449, 2.166, 13.893], [8.118, 1.306, 7.673], [9.508, 1.002, 10.589], [3.953, 6.236, 12.178], [5.619, 5.34, 8.77], [4.301, 3.528, 12.298], [2.924, 0.441, 10.278], [8.317, 5.859, 13.251], [3.418, 9.474, 7.753], [3.42, 1.66, 14.056], [8.483, 7.932, 8.698], [7.537, 2.559, 11.479], [4.455, 5.193, 6.202], [5.246, 6.572, 5.84], [1.819, 4.564, 6.566], [7.096, 2.561, 13.049], [4.248, 5.209, 7.86], [4.239, 1.937, 12.746], [1.14, 3.929, 10.599], [8.287, 2.015, 17.565], [8.641, 6.186, 10.616], [0.328, 7.123, 9.162], [5.83, 8.807, 12.969], [9.162, 0.711, 14.027], [2.705, 4.47, 10.483], [0.644, 3.569, 9.071], [4.739, 2.2, 7.916], [10.146, 8.079, 6.788], [4.772, 8.794, 7.177], [7.28, 9.417, 12.541], [6.522, 4.073, 8.251], [7.016, 1.912, 6.639], [3.622, 9.763, 9.356], [6.17, 6.789, 8.298], [7.174, 10.449, 11.31], [5.922, 2.996, 7.16], [5.887, 7.631, 6.924], [7.888, 1.215, 10.596], [8.675, 8.676, 7.272], [3.912, 0.996, 11.43], [8.685, 10.321, 7.321], [1.031, 2.512, 11.494], [0.257, 4.085, 6.463], [2.465, 3.141, 7.088], [6.342, 6.721, 11.799], [2.119, 8.528, 7.606], [7.323, 1.287, 9.087], [10.026, 3.853, 7.917], [3.101, 0.407, 7.02], [5.366, 3.873, 5.9], [5.189, 7.193, 12.934], [0.922, 7.451, 7.669], [7.093, 5.397, 14.236], [7.74, 5.427, 15.748], [9.201, 5.213, 8.317], [4.042, 4.802, 11.328], [5.252, 5.014, 10.282], [3.167, 1.871, 7.768], [7.318, 8.254, 6.434], [9.678, 2.409, 25.971], [8.323, 9.412, 27.432], [3.072, 5.908, 27.442], [8.322, 5.908, 27.433], [9.69, 5.907, 25.965], [7.021, 4.156, 27.071], [9.69, 9.41, 25.963], [9.405, 5.9, 23.822], [6.877, 9.414, 23.56], [6.885, 2.404, 23.599], [1.776, 7.658, 27.072], [7.027, 7.659, 27.063], [10.46, 4.082, 17.721], [8.264, 0.672, 25.481], [5.873, 2.41, 27.5], [0.151, 2.394, 22.192], [7.975, 0.662, 23.332], [3.014, 4.151, 25.491], [5.071, 5.629, 19.839], [1.768, 0.66, 27.079], [9.336, 4.18, 21.849], [4.182, 9.391, 23.769], [6.88, 5.923, 23.605], [4.18, 5.925, 23.803], [5.417, 9.423, 22.079], [0.62, 2.409, 27.501], [5.543, 4.156, 25.687], [7.965, 7.662, 23.334], [2.743, 4.149, 23.363], [4.438, 5.909, 25.969], [0.294, 4.156, 25.688], [5.882, 5.914, 27.491], [9.38, 0.6, 21.895], [9.407, 2.419, 23.81], [3.026, 7.661, 25.487], [5.542, 0.663, 25.687], [4.426, 2.41, 25.978], [1.644, 2.35, 23.6], [2.766, 0.646, 23.326], [4.054, 4.171, 21.853], [5.883, 9.407, 27.493], [4.092, 0.665, 21.841], [5.553, 7.66, 25.675], [1.331, 0.605, 21.735], [7.021, 0.661, 27.07], [6.542, 4.17, 21.856], [4.437, 9.41, 25.971], [0.136, 9.399, 22.271], [3.064, 2.412, 27.46], [2.773, 7.665, 23.338], [8.265, 4.15, 25.483], [7.975, 4.166, 23.339], [0.631, 5.912, 27.496], [1.626, 9.409, 23.643], [3.072, 9.412, 27.443], [6.543, 7.654, 21.794], [0.294, 0.663, 25.688], [3.013, 0.672, 25.492], [5.414, 5.916, 22.139], [4.581, 9.435, 16.982], [1.769, 4.156, 27.078], [8.314, 2.41, 27.451], [1.336, 7.684, 21.775], [0.305, 7.659, 25.678], [5.211, 9.539, 19.774], [8.278, 7.661, 25.478], [5.413, 2.396, 22.148], [0.156, 5.926, 22.202], [9.405, 9.412, 23.862], [0.63, 9.406, 27.494], [4.17, 2.406, 23.808], [6.568, 0.672, 21.795], [0.082, 5.634, 15.443], [4.891, 4.046, 17.53], [2.625, 8.918, 18.923], [9.374, 7.704, 21.9], [9.926, 10.465, 18.377], [2.766, 5.322, 14.721], [1.388, 0.896, 19.462], [0.277, 4.35, 13.494], [1.649, 5.947, 23.617], [4.048, 7.627, 21.779], [3.508, 0.97, 18.516], [0.214, 5.639, 19.991], [2.813, 4.098, 19.249], [2.094, 7.663, 16.079], [8.844, 0.485, 17.176], [9.955, 4.191, 19.329], [1.176, 7.275, 13.499], [8.291, 4.369, 19.266], [2.464, 6.999, 14.576], [9.24, 6.465, 16.084], [7.516, 9.961, 17.08], [0.398, 5.028, 11.434], [9.422, 6.743, 17.725], [9.728, 0.558, 15.552], [1.293, 4.152, 21.935], [3.942, 3.413, 15.423], [4.586, 10.149, 14.677], [3.885, 7.916, 13.957], [5.232, 2.706, 19.924], [5.826, 1.573, 13.178], [4.022, 9.838, 18.549], [4.511, 4.105, 19.196], [9.137, 7.964, 15.334], [10.482, 2.631, 19.998], [2.523, 6.858, 19.978], [1.43, 6.989, 11.215]]}, "structure_after_r2SCAN": {"cell_angstrom": [10.5, 10.5, 33.0], "elements": "O Si O O O O Si O O O Si O O O Si O O Si O Si O Si O O O Si O Si Si O Si Si O O O O Si O O O O O Si O O O O O Si Si Si Si O O O O O O O O Si O O Si Si Si O O Si O Si O Hf O O O Hf Hf Hf O O O Hf Hf O O O Hf Hf O O Hf O O O O Hf O O Hf Hf Hf O O O O O O Hf O Hf O O O O O Hf O Hf Hf O Hf O Hf O O O O O O Hf O Hf O O O O O Hf Hf O O O O O O O O O O Na Na O O O O O O Tc Tc O O Tc Tc O O O O O Na Na O O O Tc Tc O O Na Na", "tags": "101011110110010110111010100010111101110000100001001010100100000101101100222222211122122112121111122112221122211121212121212121212211221212111211111111111111111111111111111111111111", "positions_angstrom": [[6.652, 3.96, 13.738], [9.276, 6.598, 9.216], [1.491, 10.489, 10.975], [2.996, 5.014, 5.499], [5.838, 6.4, 14.247], [7.945, 10.137, 13.857], [7.886, 6.774, 11.909], [10.374, 0.589, 13.001], [1.563, 6.036, 7.23], [8.342, 8.3, 12.147], [0.337, 1.033, 11.496], [9.256, 2.443, 7.784], [2.486, 1.594, 9.223], [8.436, 2.157, 13.886], [8.118, 1.306, 7.673], [9.491, 0.998, 10.577], [3.953, 6.174, 12.215], [5.619, 5.34, 8.77], [4.301, 3.478, 12.262], [2.921, 0.44, 10.283], [8.27, 5.867, 13.207], [3.418, 9.474, 7.753], [3.321, 1.582, 13.982], [8.483, 7.932, 8.698], [7.508, 2.552, 11.486], [4.455, 5.193, 6.202], [5.246, 6.572, 5.84], [1.819, 4.564, 6.566], [7.071, 2.566, 13.067], [4.248, 5.209, 7.86], [4.231, 1.91, 12.747], [1.086, 3.918, 10.608], [7.9, 1.604, 17.496], [8.563, 6.22, 10.58], [0.328, 7.123, 9.162], [5.8, 8.824, 12.979], [9.143, 0.7, 14.045], [2.646, 4.487, 10.552], [0.644, 3.569, 9.071], [4.739, 2.2, 7.916], [10.146, 8.079, 6.788], [4.772, 8.794, 7.177], [7.254, 9.429, 12.564], [6.522, 4.073, 8.251], [7.016, 1.912, 6.639], [3.622, 9.763, 9.356], [6.17, 6.789, 8.298], [7.158, 10.457, 11.325], [5.922, 2.996, 7.16], [5.887, 7.631, 6.924], [7.871, 1.215, 10.61], [8.675, 8.676, 7.272], [3.937, 0.976, 11.41], [8.685, 10.321, 7.321], [0.989, 2.514, 11.493], [0.257, 4.085, 6.463], [2.465, 3.141, 7.088], [6.29, 6.765, 11.765], [2.119, 8.528, 7.606], [7.323, 1.287, 9.087], [10.026, 3.853, 7.917], [3.101, 0.407, 7.02], [5.366, 3.873, 5.9], [5.18, 7.194, 12.95], [0.922, 7.451, 7.669], [7.104, 5.411, 14.269], [7.768, 5.36, 15.752], [9.201, 5.213, 8.317], [4.033, 4.768, 11.346], [5.211, 5.006, 10.266], [3.167, 1.871, 7.768], [7.318, 8.254, 6.434], [8.5, 2.488, 25.934], [7.145, 9.492, 27.395], [1.894, 5.988, 27.405], [7.145, 5.987, 27.396], [8.513, 5.987, 25.928], [5.844, 4.235, 27.034], [8.513, 9.489, 25.926], [8.243, 5.948, 23.754], [5.715, 9.488, 23.55], [5.726, 2.496, 23.59], [0.598, 7.737, 27.035], [5.85, 7.738, 27.026], [9.246, 4.32, 17.737], [7.086, 0.752, 25.445], [4.695, 2.49, 27.463], [-1.019, 2.454, 22.156], [6.824, 0.739, 23.311], [1.837, 4.23, 25.454], [3.905, 5.733, 19.836], [0.59, 0.74, 27.042], [8.161, 4.2, 21.747], [3.007, 9.496, 23.724], [5.721, 6.002, 23.585], [3.002, 6.0, 23.751], [4.282, 9.497, 22.078], [-0.557, 2.488, 27.464], [4.366, 4.236, 25.65], [6.82, 7.747, 23.308], [1.575, 4.235, 23.315], [3.261, 5.988, 25.932], [-0.883, 4.235, 25.652], [4.705, 5.993, 27.454], [8.223, 0.69, 21.859], [8.241, 2.506, 23.766], [1.849, 7.74, 25.45], [4.364, 0.742, 25.65], [3.248, 2.489, 25.941], [0.472, 2.442, 23.552], [1.603, 0.732, 23.298], [2.898, 4.221, 21.791], [4.706, 9.486, 27.456], [2.909, 0.793, 21.764], [4.376, 7.74, 25.638], [0.195, 0.714, 21.679], [5.843, 0.741, 27.033], [5.398, 4.26, 21.822], [3.26, 9.49, 25.934], [-1.011, 9.492, 22.205], [1.886, 2.491, 27.423], [1.609, 7.748, 23.297], [7.087, 4.229, 25.446], [6.828, 4.242, 23.298], [-0.547, 5.992, 27.459], [0.46, 9.488, 23.578], [1.894, 9.491, 27.406], [5.404, 7.736, 21.776], [-0.883, 0.742, 25.651], [1.836, 0.752, 25.455], [4.276, 6.003, 22.137], [4.278, 9.545, 16.93], [0.592, 4.235, 27.041], [7.137, 2.49, 27.414], [0.199, 7.755, 21.696], [-0.873, 7.739, 25.642], [4.259, 9.62, 19.779], [7.1, 7.74, 25.441], [4.282, 2.485, 22.157], [-1.002, 6.018, 22.151], [8.245, 9.498, 23.807], [-0.547, 9.485, 27.457], [2.998, 2.486, 23.767], [5.409, 0.751, 21.8], [0.219, 5.174, 15.68], [3.944, 4.152, 17.577], [2.057, 8.668, 18.391], [8.229, 7.79, 21.872], [10.082, 10.66, 18.374], [3.004, 5.263, 14.891], [1.364, 1.66, 19.973], [-0.119, 4.626, 13.382], [0.481, 6.034, 23.56], [2.907, 7.724, 21.753], [2.627, 0.859, 18.249], [-1.247, 5.745, 19.981], [1.745, 4.042, 19.144], [1.988, 7.558, 15.942], [8.885, 0.298, 17.203], [8.651, 4.224, 19.358], [1.2, 6.82, 13.444], [6.992, 4.205, 19.203], [2.499, 6.834, 14.541], [9.43, 6.108, 16.294], [7.966, 9.392, 17.196], [0.266, 5.039, 11.315], [9.849, 6.784, 17.759], [9.734, 0.54, 15.558], [0.143, 4.237, 21.857], [3.233, 3.036, 15.721], [4.44, 10.093, 14.659], [3.825, 7.887, 13.886], [4.123, 2.741, 19.911], [5.805, 1.571, 13.213], [3.321, 9.802, 18.342], [3.444, 4.17, 19.207], [9.359, 7.459, 15.293], [9.316, 2.708, 19.924], [1.515, 7.092, 19.962], [1.537, 6.866, 11.179]]}, "run_times": ["melt and quench of 2 cells with the learned potential PET-MAD, 64 runs (180 atoms): 3,535 to 6,091 s each on 4 vCPUs (AMD EPYC).", "r²SCAN relaxation, 128 runs (180 atoms): 208 to 1,401 s each on 16 vCPUs (AMD EPYC, Intel Xeon).", "HSE06 single point (180 atoms): 2,008 s on 16 vCPUs (AMD EPYC)."]}